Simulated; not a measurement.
{"formula": "BiCu3O2(SeO3)2I", "space_group": "Pmmn", "property": "lattice thermal conductivity", "of": {"temperature_K": 600}, "method": {"name": "the phonons' Boltzmann equation with three-phonon, four-phonon and isotope scattering but none by spins, and wave-like tunnelling between branches, on forces from r²SCAN+rVV10", "program": "The DFT code, phono3py 4.13 and FourPhonon 1.3, with our own scripts for the force constants", "known_error": "Our test against measurement left out runs that failed such a check."}, "notes": ["The crystal is taken as perfectly ordered, and any mixing of its elements on one kind of site, as in a solid solution, would usually lower the conductivity, and greatly if their masses differ widely.", "The forces are those of the ferromagnetic state that was calculated, at 0 K. Heat that the spins carry is left out, and so is their scattering of phonons. That scattering would lower the lattice's part, above all where the spins are disordered. In our test at 300 K, MnF₂, MnO and MnTe, and NiO and Fe₂O₃ with a U, came out at 0.7 to 1.4 times their measured conductivities, but Cr₂O₃ at 3.4 times.", "An element's sites are numbered in the order in which the structure lists them.", "Wavevectors q are in the reciprocal axes of the conventional cell.", "The vibrations are calculated without spin–orbit coupling, which can shift them with such heavy atoms.", "The remaining notes are on the crystal's structure and ground state.", "Without a U, the gap in r²SCAN+rVV10 of a compound with moments on an open d shell can be several times too narrow.", "r²SCAN+rVV10 can choose the wrong magnetic order, or give one to a crystal that really has none."], "caution": "Some of these results are doubtful; see the notes after them.", "structure": {"origin_choice": 2, "cell": {"a": 6.362, "b": 9.709, "c": 7.303}, "sites": [["Bi", "2a", 0.25, 0.25, 0.2436], ["Cu", "2a", 0.25, 0.25, 0.7948], ["Cu", "4c", 0, 0, 0], ["Se", "4e", 0.25, 0.5554, 0.6119], ["I", "2b", 0.25, 0.75, 0.166], ["O", "4e", 0.25, 0.1138, 0.9918], ["O", "4e", 0.25, 0.1176, 0.5915], ["O", "8g", 0.0404, 0.5833, 0.7558]], "relaxed_in": "r²SCAN+rVV10", "starting_structure": "a calculated one from the Materials Project"}, "values": {"conductivity_W_per_m_K": null}, "ground_state": {"method": "r²SCAN+rVV10", "program": "dft", "energy_above_hull_meV_per_atom": 0, "magnetic_order": "ferromagnetic", "kind_of_order_is_decided_in_this_method": false}, "notes_on_the_results": {"notes": ["The conductivity isn't settled, since much of the heat would pass by tunnelling between modes, which this method overestimates in a crystal of weakly bound layers, chains or molecules.", "The solution itself came to 1.15 W/(m K), as a mean over directions. That and the figures below may be far off, and count as no values. The force constants were fitted to the forces in 48 randomly displaced supercells, with Born charges found by perturbation theory with PBEsol+U, on the crystal as relaxed in that, with a U of 7 eV on Cu.", "By direction, the solution came to 1.31 W/(m K) along a, 1.45 along b and 0.71 along c. The lowest isn't settled, since much of it is tunnelling between modes, which this method overestimates across weakly bound layers or chains.", "The heat capacity is 2.58 MJ/(m³ K). In displacements as large as classical thermal motion's, the cubic forces are 24% of the harmonic ones. The strongest bonds set that figure, which says little of a loosely held atom. Over all the modes, most of which carry little heat, the phonons' widths are on average 7.5% of their frequencies, and would be 3.9% without four-phonon scattering. Four-phonon collisions make 23% of the scattering of those that carry the heat.", "Half of the heat is carried by phonons below 40 cm⁻¹, and nine tenths below 238, in a spectrum that reaches 822 and whose widest gap runs from 565 to 653. Half is carried by free paths of over 10 nm, in modes that hold 0.75% of the heat capacity. Half is carried by phonons that are faster than 1.9 km/s, and half by those that live longer than 4.9 ps. These medians follow whichever modes still carry the heat, so more scattering can raise them.", "By frequency, in steps of 50 cm⁻¹ from zero, the shares of the heat are 68, 13, 3, 3, 5, 2, 1, 1 and 1%, with 5% above 450. By branch, counted from the lowest at each wavevector, the first 6 carry 20, 25, 23, 3, 2 and 0%, and the other 84 together 26%.", "These are the 8 modes with the largest shares of the heat on this mesh of 175 wavevectors, each with its number of equivalent wavevectors, its frequency, speed and lifetime, and their joint share: branch 3 at q = (1/7, 1/5, 0), ×4, 44 cm⁻¹, 3.9 km/s, 5.5 ps, 3.4%; branch 3 at q = (0, 1/5, 0), ×2, 31 cm⁻¹, 4.2 km/s, 8.8 ps, 3.3%; branch 3 at q = (1/7, 0, 0), ×2, 32 cm⁻¹, 4.0 km/s, 8.3 ps, 3.2%; branch 3 at q = (1/7, 1/5, 1/5), ×8, 49 cm⁻¹, 3.0 km/s, 3.5 ps, 2.6%; branch 2 at q = (1/7, 0, 0), ×2, 17 cm⁻¹, 2.3 km/s, 19 ps, 2.5%; branch 3 at q = (0, 1/5, 1/5), ×4, 42 cm⁻¹, 3.1 km/s, 5.0 ps, 2.4%; branch 1 at q = (0, 1/5, 0), ×2, 14 cm⁻¹, 2.2 km/s, 23 ps, 2.4%; branch 2 at q = (1/7, 1/5, 0), ×4, 22 cm⁻¹, 2.0 km/s, 14 ps, 2.4%. The modes nearest Γ also stand for the longer waves that the mesh misses, so their shares, and those of the lowest frequencies, depend on the mesh. The four-phonon rates are sampled at random, so the lifetime and share of a mode that is scattered mostly that way can be far off.", "It would be 27% higher without four-phonon scattering, 1% higher with one isotope of each element, and the same by relaxation times. Tunnelling between modes gives 35% of it, or 0.41 W/(m K), which is left out of the shares of the heat above. Our own correction for the longest sound waves, which phono3py's mesh samples poorly, gives 10% of the conductivity. In grains of 100 nm, whose walls scatter every phonon, it is 1.06 W/(m K), or 92% as much. That includes 0.41 W/(m K) of tunnelling, which was calculated again with the walls' scattering added to the modes' widths. Of the heat in those grains, tunnelling aside, half is carried below 44 cm⁻¹ and nine tenths below 260, and the lowest three branches carry 64%. Tunnelling isn't calculated again for the mean values without four-phonon scattering and with one isotope of each element, but is held at 0.41 W/(m K).", "By the fitted force constants, the lowest optical mode at Γ is 57 cm⁻¹, moving the atoms mostly along a, with 60% of its kinetic energy on Cu (60% on Cu2), 23% on Se and 17% on O (13% on O3); and the lowest mode of the waves that double the cell, at q = (0, 0, 1/2), is 25 cm⁻¹, moving the atoms mostly along a, with 25% of its kinetic energy on Cu (14% on Cu2 and 11% on Cu1), 23% on I, 20% on Se, 17% on Bi and 15% on O. Under 40 cm⁻¹ the fit can be off by tens of cm⁻¹, and can hide a weak instability. A mode can be low because its atoms are heavy, so these shares needn't show which atom is held most loosely.", "At 600 K its phonons are strongly damped. Heat then also shifts their frequencies, which is left out, and can change the value by a third or more.", "A separate calculation of its harmonic spectrum, by frozen waves, found no imaginary mode at its own wavevectors.", "The remaining notes are on the crystal's structure and ground state.", "The magnetic order is undecided, since the lowest states are too close to rank with confidence.", "The gap depends on the order: in r²SCAN+rVV10 and on the same k-points, another state, with opposed spins and no net moment, has a gap that is 0.09 eV wider.", "The ground state's band edges weren't searched for again with spin–orbit coupling, so its gap with that may be too wide."]}, "run_times": {"this_property": ["Drawing of randomly displaced supercells: 3 s on 4 vCPUs (AMD EPYC).", "r²SCAN+rVV10 single point, 52 runs (spin-polarised): from 42 s (90 atoms, 6 k-points) to 8.2 min (150 atoms, 12 k-points) on 16 vCPUs, summing to 1.7 h.", "PBEsol+U single point, 2 runs (30 atoms, 24 k-points, spin-polarised): 34 to 44 s each on 4 vCPUs (Intel Xeon).", "PBEsol+U single point (30 atoms, 128 k-points, spin-polarised): 34 s on 16 vCPUs (Intel Xeon).", "PBEsol+U search for the lowest filling of the orbitals (30 atoms, 8 k-points, spin-polarised, light settings): 4.5 min on 4 vCPUs (Intel Xeon).", "PBEsol+U relaxation, 2 runs (30 atoms, spin-polarised): 22 s (90 k-points, 2 steps) and 35 s (54 k-points, 8 steps) on 16 vCPUs (AMD EPYC).", "PBEsol+U single point with band energies, 3 runs (30 atoms, 90 k-points, spin-polarised): from 30 s (bands at 7 k-points) to 41 s (bands at 74 k-points) on 16 vCPUs (Intel Xeon), summing to 1.8 min.", "PBEsol+U DFPT permittivity and Born charges with their ground state (30 atoms, 72 k-points, further k-points of its own for the field's response, spin-polarised): 3.5 min on 16 vCPUs (Intel Xeon).", "phono3py and FourPhonon, phonon Boltzmann transport with three-phonon scattering and randomly sampled four-phonon processes, after a fit of force constants to given forces (30 atoms, 175 three-phonon q-points): 5.1 min on 16 vCPUs (Intel Xeon).", "Together these used 31 vCPU-hours."]}}